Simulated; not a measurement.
{"material": "amorphous Nb₆₇Ti₂₀Pb₁₃ oxide", "family": "optical oxide films and glasses", "design": {"base": "Nb", "second": "Pb", "second_percent": 13, "third": "Ti", "third_percent": 20, "fourth": null, "fourth_percent": 0}, "nominal_atomic_percent": {"Nb": 20.9, "O": 68.8, "Pb": 4.06, "Ti": 6.24}, "method": "The learned potential PET-MAD-S 1.6 cooled 6 melts of about 99 atoms (starting temperature 3300 to 3900 K) at 72 to 87 K/ps, with its pressure corrected to DFT's, to 45% of their starting temperature, and then to 300 K in a few ps. r²SCAN+rVV10 then relaxed each glass's atoms and volume at 0 K. Springs kept the hot anions from pairing. So fast a quench leaves more disorder than a real glass has, and the composition may really crystallise or unmix. VASP then calculated the cells in r²SCAN+rVV10 at one k-point, without spin. A learned potential proposes how the ions follow a strain or a field, and directions in which it slides are pinned. That can leave one cell's modulus a fifth too high. The moduli are Voigt's averages, an upper bound. Neighbours are counted within 1.32 times the cation's usual distance to its three nearest anions, and their means are over the cations. The mean bond length averages each kind of bond's median. The formation energy is from the elements' crystals and molecules, with no correction. The electrons' responses are plain r²SCAN's. The spectrum is of independent electrons on a finer mesh, with the empty bands raised by HSE06's shift. Tauc's line is fitted where α is 30,000 to 200,000 per cm, and no gap is given where it ends well below the cells' lowest transitions. The index is at 633 nm, from ε∞ in a finite field, with that spectrum's dispersion.", "check_against_measurements": {"summary": "Against measurements on dense films and bulk glasses of oxides and oxynitrides, this method's mean error, and its root-mean-square error in a change, were: density 1% low and 5% (45 cases); Young's modulus 18% low and 21% (29 cases); index 1% high and 3% (34 cases); dielectric constant κ 3% low and 37% (76 cases); Tauc gap 13% low and 23% (31 cases, and 1 with no value). Over amorphous materials of all sorts, they were 1% high and 2% for 50 bond lengths, and 1% high and 13% for 53 coordination numbers. No formation energy or thermal conductivity was compared.", "properties": {"density": {"bar": "met", "least_change_taken_as_resolved": "12%"}, "Young's modulus": {"bar": "missed, with an error in a change of 21% (23% among films), against a bar of 11% and 64% for predicting no change", "least_change_taken_as_resolved": "26%"}, "refractive index": {"bar": "missed, with an error in a change of 4.1% among films, against a bar of 3.5% and 19% for predicting no change", "least_change_taken_as_resolved": "7%"}, "dielectric constant κ": {"bar": "missed, with an error in a change of 37% (45% among films), against a bar of 15% and 90% for predicting no change", "least_change_taken_as_resolved": "57%"}, "Tauc gap": {"bar": "missed, with an error in a change of 23%, against a bar of 9% and 39% for predicting no change", "least_change_taken_as_resolved": "26%"}, "mean bond length": {"bar": "missed, with an error in a change of 2.7% among films, against a bar of 2% and 22% for predicting no change", "least_change_taken_as_resolved": "4%"}, "mean coordination number": {"bar": "missed, with an error in a change of 13% (15% among films), against a bar of 10% and 69% for predicting no change", "least_change_taken_as_resolved": "17%"}}}, "density_g_per_cm3": {"mean": 4.735, "standard_error": 0.069, "cells": 6}, "youngs_modulus_gpa": {"mean": 69.741, "standard_error": 5.035, "cells": 5}, "refractive_index": {"mean": 2.172, "standard_error": 0.023, "cells": 4}, "static_dielectric_constant": {"mean": 22.654, "standard_error": 1.487, "cells": 4}, "tauc_gap_ev": {"mean": 4.033, "standard_error": 0.035, "cells": 4}, "mean_coordination": {"mean": 5.632, "standard_error": 0.061, "cells": 6}, "mean_bond_length_angstrom": {"mean": 2.034, "standard_error": 0.008, "cells": 6}, "formation_energy_ev_per_atom": {"mean": -2.814, "standard_error": 0.007, "cells": 6}, "neighbours": {"Nb": {"O": {"number": 5.726, "median_distance_angstrom": 1.968}}, "O": {"Nb": {"number": 1.74, "median_distance_angstrom": 1.968}, "Pb": {"number": 0.343, "median_distance_angstrom": 2.526}, "Ti": {"number": 0.471, "median_distance_angstrom": 1.917}}, "Pb": {"O": {"number": 5.833, "median_distance_angstrom": 2.526}}, "Ti": {"O": {"number": 5.189, "median_distance_angstrom": 1.917}}}, "spectrum": {"note": "Near and below the gap it includes the defect states that so fast a quench leaves.", "photon_energy_ev": [3.0, 3.5, 4.0, 4.5, 5.0, 5.5, 6.0, 6.5, 7.0], "epsilon_2": [0.0, 0.0, 0.022, 0.698, 2.657, 4.899, 5.904, 5.982, 5.708]}, "notes_on_the_results": {"remarks": ["Cell 3 gave no elastic constants. They came out unstable, which this method's noise can cause.", "HSE06's highest filled and lowest empty levels at Γ, which may be a defect's, lie 4.09, 3.88, 3.69, 4.12 eV apart in the cells. It puts the six levels on each side of the gap 1.01 eV further apart, on average, than r²SCAN does.", "Tauc's line is fitted to the cells' mean r²SCAN spectrum of independent electrons, raised by that much, where α is 30,000 to 200,000 cm⁻¹. α first reaches 10,000 cm⁻¹ at 4.20 eV and 100,000 cm⁻¹ at 4.70 eV.", "The cells' own indices are 2.118, 2.225, 2.152, 2.190, and those cells' mean density is 4.654 g/cm³."]}, "run_times": ["melt and quench on the learned potential PET-MAD-S 1.6, 6 runs (96 to 103 atoms): 8,504 to 9,189 s each on 4 vCPUs (AMD EPYC).", "r²SCAN+rVV10 relaxation in VASP, 6 runs (96 to 103 atoms): 462 to 1,711 s each on 16 vCPUs (AMD EPYC, Intel Xeon).", "r²SCAN response to a field in VASP, 4 runs (96 to 103 atoms): 1,739 to 5,311 s each on 16 vCPUs (AMD EPYC, Intel Xeon).", "r²SCAN response to a field in VASP (again, by damped steps, as the Born charges had missed their sum rule), 4 runs (96 to 103 atoms): 4,152 to 8,467 s each on 16 vCPUs (AMD EPYC).", "r²SCAN+rVV10 force constants in VASP, 4 runs (96 to 103 atoms): 740 to 1,270 s each on 16 vCPUs (AMD EPYC, Intel Xeon).", "r²SCAN+rVV10 elastic constants in VASP, 5 runs (96 to 103 atoms): 1,088 to 2,005 s each on 16 vCPUs (AMD EPYC, Intel Xeon).", "HSE06 levels in VASP, 4 runs (96 to 103 atoms): 220 to 487 s each on 16 vCPUs (AMD EPYC, Intel Xeon).", "r²SCAN optical spectrum in VASP, 4 runs (96 to 103 atoms): 785 to 1,109 s each on 16 vCPUs (AMD EPYC, Intel Xeon).", "r²SCAN+rVV10 elastic constants in VASP, with no result: 1,892 s on 16 vCPUs (AMD EPYC)."]}